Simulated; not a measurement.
{"formula": "Ba2CuUO6", "space_group": "I4/m", "property": "orbital make-up of the electronic states", "method": {"name": "r²SCAN+U (U = 3 eV on Cu), with Löwdin's projections of the states", "program": "our DFT code", "known_error": "In our tests on eleven compounds of Cr to Ni, VASP's U, which acts on other orbitals than our DFT code's, gave the d states 1 to 9 points more of the valence edge, in one made the lowest empty state another band's, and moved the d states' centre up by up to 0.4 eV and the anion's p down by up to 0.6 in the five where those were compared, while another choice of orbitals often changes a share by 10 to 60% of itself."}, "notes": ["Our DFT code projects the states on free atoms' orbitals, made orthogonal by Löwdin's method, and our own script averages over energy, so counts and shares are approximate.", "A shell's centre is the mean energy of the middle 80% of its filled states, over all its element's atoms, and its marks are the means around their 10% and 90% points. Its count includes its share of the bonds, so a formally empty shell has one too.", "What a shell has below the lowest energy that is counted, as in the 2s bands of N, O and F, is left out, so its count can be short.", "Energies are from the valence-band top, and states are counted down to −12 eV, or −17 for Ba 5p. A shell may have gaps between its marks, so its centre is a mean and needn't be a level. Weight in a distant band can pull a mark far out, and the centre too.", "The U lowers the filled states of the shell that it acts on and raises the empty ones, so these figures depend on its size.", "In reality the 5f states of U are much changed by spin–orbit coupling and by correlation, which are left out, so their figures are only a rough guide.", "The shares of the highest filled and the lowest empty state are means over any states that are degenerate with them. Those within 0.3 eV can differ, since a flatter band nearby can outweigh that state.", "The rest of the states lies in shells that aren't named, such as most elements' outer s, or in no orbital, as between the atoms. Most metals' empty p shells aren't projected on, so their neighbours' counts and shares take in part of that weight.", "The empty d shell of Ba is projected on for the shares, and not for the counts.", "The d shells of Ba and U are wide enough to take in part of the neighbours' states, so their weight in the filled states can be too high.", "These states are calculated without spin–orbit coupling, which would split Ba 5p.", "The remaining notes are on the crystal's structure and ground state.", "In our tests on ten oxides and oxychlorides of divalent Cu, the gap in r²SCAN with a U missed measured ones by 0.4 eV on average, and was from 1.0 too narrow to 0.4 too wide.", "With spin–orbit coupling a gap in r²SCAN+U is usually too narrow, so it needn't be nearer the real one than the gap without.", "r²SCAN+U can choose the wrong magnetic order, or give one to a crystal that really has none."], "caution": "The crystal's structure or ground state is in some doubt; see the notes after the results.", "values": {"filled_shells": {"Ba 5p": {"electrons_per_atom": 5.9, "centre_eV": -11.49, "lower_mark_eV": -11.8, "upper_mark_eV": -10.6}, "Cu 3d": {"electrons_per_atom": 9.2, "centre_eV": -3.55, "lower_mark_eV": -5.2, "upper_mark_eV": -1.5}, "U 6d": {"electrons_per_atom": 1.9, "centre_eV": -3.71, "lower_mark_eV": -7.5, "upper_mark_eV": -2.6}, "U 5f": {"electrons_per_atom": 2.5, "centre_eV": -2.44, "lower_mark_eV": -3.6, "upper_mark_eV": -0.9}, "O 2p": {"electrons_per_atom": 4.9, "centre_eV": -2.57, "lower_mark_eV": -4.5, "upper_mark_eV": -1.0}}, "shares_within_0.3_eV_of_the_valence_band_top_percent": {"O 2p": 66, "U 5f": 13, "Cu 3d": 13, "Ba 5d": 1, "the rest": 8}, "shares_within_0.3_eV_of_the_conduction_band_bottom_percent": {"U 5f": 72, "Cu 3d": 19, "O 2p": 6, "Ba 5d": 1, "the rest": 2}, "shares_of_the_highest_filled_state_percent": {"O 2p": 66, "U 5f": 15, "Cu 3d": 11, "Ba 5d": 1, "the rest": 8}, "shares_of_the_lowest_empty_state_percent": {"U 5f": 98, "Ba 5d": 2}}, "structure": {"cell": {"a": 5.769, "c": 8.943}, "sites": [["Ba", "4d", 0, 0.5, 0.25], ["Cu", "2a", 0, 0, 0], ["U", "2b", 0, 0, 0.5], ["O", "4e", 0, 0, 0.2735], ["O", "8h", 0.2213, 0.265, 0]], "relaxed_in": "r²SCAN+U (U = 3 eV on Cu)", "starting_structure": "a calculated one from the Materials Project"}, "ground_state": {"method": "r²SCAN+U", "program": "our DFT code", "energy_above_hull_meV_per_atom": 16, "magnetic_order": "antiferromagnetic"}, "notes_on_the_results": {"notes": ["The highest energy at which Ba 5p holds most of the states is −11.26 eV, and the next band begins 5.05 eV above that.", "The remaining notes are on the crystal's structure and ground state.", "The electrons with a U may settle in several states, and this is the lowest that a search found in this cell."]}, "run_times": {"this_property": ["Our DFT code, r²SCAN+U single point with density of states, 2 runs (20 atoms, 48 k-points, 567-point k-mesh for the density of states, spin-polarised): 78 to 91 s each on 16 vCPUs (AMD EPYC).", "Of these, the runs added for the analysis of the shells (methods run: r²SCAN+U) used 21 vCPU-minutes.", "Of these, the runs added for the analysis of the band edges (methods run: r²SCAN+U) used 24 vCPU-minutes.", "A calculation may also rest on runs that weren't added for it."]}}